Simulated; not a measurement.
{"formula": "KNa2ZnF5", "space_group": "Immm", "property": "refractive index and optical absorption", "method": {"name": "r²SCAN by independent particles, moved to HSE06's gap, without excitons, local fields, phonons or spin–orbit coupling", "program": "dft", "known_error": "In our tests on 54 crystals with direct gaps over 1.2 eV, it missed the refractive index measured below the gap by 3% on average, while Abbe numbers were about a quarter too high, and absorption near the edge was often only half the measured."}, "notes": ["The onsets rest on HSE06's gap, which is too narrow in such halides, and leave out excitons, which lower a real edge and so take back part of that error. In our tests on five, that gap lay from 1.5 eV under the measured edge of absorption to 0.3 above it.", "The remaining notes are on the crystal's structure and ground state.", "The gap of a halide in r²SCAN is typically 25 to 35% too narrow, by our tests."], "values": {"refractive_index_at_long_wavelengths": 1.39, "electronic_permittivity": 1.93, "refractive_index_at_589_nm": 1.4, "refractive_index_at_589_nm_by_polarisation": {"along a": 1.4, "along b": 1.39, "along c": 1.4}, "birefringence_at_long_wavelengths": 0.011, "birefringence_at_589_nm": 0.011, "abbe_number": 97, "onset_of_direct_absorption_at_1_per_μm_eV": 8.14, "onset_above_band_gap_eV": 1.28, "onset_of_direct_absorption_at_10_per_μm_eV": 8.59, "direct_absorption_at_589_nm_per_μm": 0, "efficiency_of_an_ideal_solar_cell_0.5_μm_thick_by_direct_absorption_percent": 0.0}, "structure": {"cell": {"a": 3.925, "b": 5.753, "c": 10.922}, "sites": [["K", "2a", 0, 0, 0], ["Na", "4j", 0.5, 0, 0.2868], ["Zn", "2c", 0.5, 0.5, 0], ["F", "2d", 0.5, 0, 0.5], ["F", "8l", 0, 0.2388, 0.3639]], "relaxed_in": "r²SCAN", "starting_structure": "a calculated one from the Alexandria database"}, "ground_state": {"method": "r²SCAN", "program": "dft", "energy_above_hull_meV_per_atom": 44, "magnetic_order": "none"}, "notes_on_the_results": {"notes": ["Every transition is moved up by 1.62 eV, which makes the least direct gap 7.15 eV, as in HSE06. The band gap in HSE06 is 6.86 eV, and without phonons nothing is absorbed between the two.", "The transition across r²SCAN's least direct gap, at Γ, is forbidden or nearly so: its Kane energy 2|p|²/m is under 0.01 eV. The first transition at that point whose mean Kane energy is 1 eV or more lies 0.98 eV higher.", "Direct absorption that is under 1 per μm, but can still matter in a thick piece, begins at the least direct gap of 7.15 eV.", "Some polarisation reaches 1 per μm at 8.11 eV, and at 8.47 eV all of them do, a spread of 0.36 eV. By axis, it is first reached at 8.47 eV along a, 8.11 eV along b and 8.26 eV along c.", "Up to 14 eV, the mean ε₂, smoothed by 0.1 eV, has peaks of 1.1 at 12.0 eV and 1.2 at 13.3 eV."]}, "run_times": {"this_property": ["HSE06 single point with band energies (9 atoms, 48 k-points, bands at 2 k-points): 21 s on 16 vCPUs (Intel Xeon).", "r²SCAN single point with independent-particle optics (9 atoms, 135 k-points, 67 bands, k·p interpolation between the k-points): 16 s on 4 vCPUs (AMD EPYC).", "r²SCAN single point with independent-particle optics (9 atoms, 135 k-points, 1 k-point for the optics, 19 empty bands): 11 s on 4 vCPUs (Intel Xeon).", "Together these used 7.4 vCPU-minutes."]}}